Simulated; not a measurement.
{"formula": "NaAl5Ti2O12", "space_group": "Pbam", "property": "effective masses", "method": {"name": "r²SCAN without spin–orbit coupling or phonons, as the bare bands' conductivity masses, averaged over each edge's carriers at 300 K", "program": "The DFT code and BoltzTraP2 26.3.1"}, "notes": ["A carrier's mass is the harmonic mean over directions.", "The distance to the next band is the least at one k-point, among the states within 0.1 eV of the edge.", "Values are capped at 50 mₑ. A heavier mass is only rough, and the interpolation's noise can make it far too light.", "Coordinates of k are in the reciprocal axes of the conventional cell.", "The remaining notes are on the crystal's structure and ground state.", "In a wide-gap oxide of Ti, V, Nb, Ta, Mo or W, the gap in r²SCAN is typically 0 to 15% below the measured edge of absorption, by our tests."], "caution": "Some of these results are doubtful; see the notes after them.", "structure": {"cell": {"a": 9.074, "b": 15.354, "c": 2.915}, "sites": [["Na", "2a", 0, 0, 0], ["Al", "2d", 0, 0.5, 0.5], ["Al", "4g", 0.1877, 0.3533, 0], ["Al", "4h", 0.0137, 0.8014, 0.5], ["Ti", "4g", 0.2328, 0.6428, 0], ["O", "4g", 0.1077, 0.5506, 0], ["O", "4g", 0.1051, 0.2472, 0], ["O", "4g", 0.1175, 0.8521, 0], ["O", "4h", 0.141, 0.7049, 0.5], ["O", "4h", 0.1317, 0.4058, 0.5], ["O", "4h", 0.131, 0.1053, 0.5]], "relaxed_in": "r²SCAN", "starting_structure": "a measured one from the Crystallography Open Database"}, "values": {"electron_mass_mₑ": 7.6, "electron_masses_by_direction_mₑ": {"along c": 2.8, "along a": 34, "along b": "over 50"}, "electron_density_of_states_mass_mₑ": 9.6, "effective_density_of_conduction_states_at_300_K_per_cm3": 7.5e+20, "conduction_bottom_at": "Γ", "distance_to_the_next_conduction_band_eV": 0.0, "hole_mass_mₑ": 8.6, "hole_masses_by_direction_mₑ": {"along c": 4.5, "along b": 12, "along a": 22}, "hole_density_of_states_mass_mₑ": 10, "effective_density_of_valence_states_at_300_K_per_cm3": 8.5e+20, "valence_top_at": "near k = (0.25, 0, 0)", "distance_to_the_next_valence_band_eV": 0.0}, "ground_state": {"method": "r²SCAN", "program": "dft", "energy_above_hull_meV_per_atom": 0, "magnetic_order": "none"}, "notes_on_the_results": {"notes": ["Electrons, whose edge lies at Γ: 2.80 mₑ along c, 33.9 along a and 110 along b, with a harmonic mean of 7.59. Their density-of-states mass, with all bands and valleys, is 9.60 mₑ. At the edge's own wavevector, the next band lies 0.01 eV higher. Among the states within 0.1 eV of the edge, that vertical distance falls to zero.", "The valence band comes within 0.02 eV of its top at Γ too."], "on_the_method": {"known_error": "We have no test on bands as narrow as its electrons' and holes', whose masses depend strongly on the functional, and whose real carriers often hop as small polarons."}}, "run_times": {"this_property": ["r²SCAN single point with band energies, 5 runs (40 atoms, 24 k-points): from 11 s (bands at 36 k-points) to 57 s (bands at 320 k-points) on 16 vCPUs (AMD EPYC), summing to 2.7 min.", "r²SCAN single point with band energies (40 atoms, 24 k-points, bands at 1 k-point): 19 s on 4 vCPUs (AMD EPYC).", "BoltzTraP2, band interpolation and Boltzmann transport (40 atoms, 13 bands, 211 irreducible k-points): 5 s on 4 vCPUs (Intel Xeon).", "Together these used 44 vCPU-minutes."]}}